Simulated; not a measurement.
{"formula": "ZrRh4Zn2Al", "space_group": "P4/mmm", "property": "relaxed structure and formation energy", "method": {"name": "r²SCAN", "program": "dft", "known_error": "On alloys and other crystals with few anions or none in our tests, it missed measured formation enthalpies by 0.05 eV per atom and volumes by 1.5% on average. Its competing phases and elements may have used one too. Put on one zero, their energies agreed within 0.13 meV per atom in nine of ten, but about one magnetic run in fifty ended in another state."}, "notes": ["A learned potential took the relaxation's first steps, and DFT finished it. No distortion of lower symmetry was looked for, except any that an order of spins or orbitals brings, so the crystal may be unstable against one.", "The hull is built from a list of measured and predicted phases of these elements, in the same method. Most of those were relaxed by a learned potential and then loosely by DFT, which in a few left the potential's cell as it was.", "In our tests the cohesive energies of 22 transition metals missed by 0.4 eV per atom on average, and a compound carries its elements' errors in proportion.", "The states at the Fermi level are averaged over about 0.1 eV.", "A label such as Zn1 counts that element's sites, in the structure's order.", "Our list of phases has no other structure of this formula, so none was compared."], "structure": {"cell": {"a": 4.293, "c": 6.189}, "sites": [["Zr", "1a", 0, 0, 0], ["Rh", "4i", 0, 0.5, 0.2642], ["Zn", "1b", 0, 0, 0.5], ["Zn", "1c", 0.5, 0.5, 0], ["Al", "1d", 0.5, 0.5, 0.5]], "relaxed_in": "r²SCAN", "before_relaxation": {"source": "a calculated one from the Open Quantum Materials Database", "space_group": "P4/mmm", "cell": {"a": 4.338, "c": 6.238}, "sites": [["Zr", "1a", 0, 0, 0], ["Rh", "4i", 0, 0.5, 0.2643], ["Zn", "1b", 0, 0, 0.5], ["Zn", "1c", 0.5, 0.5, 0], ["Al", "1d", 0.5, 0.5, 0.5]]}}, "values": {"formation_energy_eV_per_atom": -0.862, "energy_above_hull_meV_per_atom": 0, "cohesive_energy_eV_per_atom": 5.11, "band_gap_eV": 0.0, "states_at_fermi_level_per_eV_per_atom": 0.24, "unenhanced_sommerfeld_coefficient_mJ_per_K2_per_mol_of_atoms": 0.57, "density_g_per_cm3": 9.62, "volume_Å3_per_atom": 14.26, "magnetic_order": "none", "dimensions_of_bonding": 3, "is_polar": false, "nearest_neighbours_Å": {"Rh–Al": 2.6, "Rh–Zn": 2.6, "Zr–Rh": 2.7}, "neighbours": {"Zr": "8 Rh at 2.70 Å and 6 Zn (4 at 3.04 and 2 at 3.09 Å)", "Rh": "4 Zn (2 at 2.60 and 2 at 2.70 Å), 2 Al at 2.60 Å, 2 Zr at 2.70 Å and 5 Rh (1 at 2.92 and 4 at 3.04 Å)", "Zn1": "8 Rh at 2.60 Å, 4 Al at 3.04 Å and 2 Zr at 3.09 Å", "Zn2": "8 Rh at 2.70 Å, 4 Zr at 3.04 Å and 2 Al at 3.09 Å", "Al": "8 Rh at 2.60 Å and 6 Zn (4 at 3.04 and 2 at 3.09 Å)"}, "lowest_mixture_of_other_formulas": [{"formula": "Rh2ZnAl", "space_group": "P4/mmm", "share_of_atoms": 0.5, "formation_energy_eV_per_atom": -0.865, "structure_is_from": "OQMD"}, {"formula": "ZrRh2Zn", "space_group": "Fm-3m", "share_of_atoms": 0.5, "formation_energy_eV_per_atom": -0.848, "structure_is_from": "the Materials Project"}], "energy_above_that_mixture_meV_per_atom": -5}, "notes_on_the_results": {"notes": ["The formation energy is relative to ω-Zr (lower in r²SCAN than its usual form), fcc Rh, hcp Zn and fcc Al.", "No lower state came from starting with parallel spins."]}, "run_times": {"relaxation_and_ground_state": ["The learned potential PET-MAD, first guess at the structure, which DFT may not use (8 atoms): 13 s on 4 vCPUs (Intel Xeon).", "r²SCAN single point, 5 runs (8 atoms): from 9 s (256 k-points, light settings) to 16 s (768 k-points) on 4 vCPUs (AMD EPYC), summing to 59 s.", "r²SCAN relaxation (8 atoms, 360 k-points, 6 steps): 22 s on 4 vCPUs (AMD EPYC).", "r²SCAN relaxation (8 atoms, 768 k-points, 4 steps): 10 s on 16 vCPUs (AMD EPYC).", "r²SCAN single point with band energies (8 atoms, 392 k-points, bands at 186 k-points): 22 s on 4 vCPUs (AMD EPYC).", "Together these used 10 vCPU-minutes."]}}